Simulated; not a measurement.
{"formula": "Li2O2", "space_group": "P4_2/mnm", "property": "band gap under pressure", "method": {"name": "r²SCAN, from cells of slightly less and more volume with the shape and atoms relaxed, at 0 K", "program": "dft", "known_error": "In our tests of r²SCAN on nine mostly stiff crystals without moments, the gap's dE/d ln V was on average 1.0 eV from the measured one and its dE/dP 7 meV per GPa, though a soft crystal's error per GPa can be many times that."}, "notes": ["The remaining notes are on the crystal's structure and ground state.", "The gap in r²SCAN is typically 20 to 30% too narrow, by our tests."], "caution": "Some of these results are doubtful; see the notes after them.", "values": {"gap_slope_with_pressure_meV_per_GPa": 14.4, "gap_slope_with_log_volume_eV": -0.74, "least_direct_gap_slope_with_log_volume_eV": -0.9, "hydrostatic_bulk_modulus_GPa": 51.5}, "measured": ["Measured on Li2O2 (P63/mmc): bulk modulus 94.77 GPa (powder, synchrotron XRD in a diamond anvil cell to 57 GPa)."], "structure": {"cell": {"a": 4.729, "c": 3.437}, "sites": [["Li", "4f", 0.2365, 0.2365, 0], ["O", "4g", 0.3871, 0.6129, 0]], "relaxed_in": "r²SCAN", "starting_structure": "a calculated one from the Alexandria database"}, "ground_state": {"method": "r²SCAN", "program": "dft", "energy_above_hull_meV_per_atom": 46, "band_gap_eV": 3.85, "magnetic_order": "none"}, "notes_on_the_results": {"notes": ["With 2% less and more volume (steps of 0.02 in ln V), and the shape and atoms relaxed, the pressure changes by +1.05 and −1.01 GPa, which is a bulk modulus of 51.5 GPa. Each 1% of volume changes a by 0.52% and c by −0.04%.", "The r²SCAN gap changes by +15 meV when squeezed and by −14 meV when stretched, so dE/d ln V is −0.74 eV and dE/dP is 14.4 meV per GPa.", "The least direct gap changes by +18 meV when squeezed and by −18 meV when stretched, so its dE/d ln V is −0.90 eV and its dE/dP is 17.5 meV per GPa.", "In this method a strain lowers the structure's energy, so it is mechanically unstable, and these results are for it with its symmetry kept.", "A slope of under 1 eV in the volume is within the method's error, so even its sign is unsure.", "The remaining notes are on the crystal's structure and ground state.", "The crystal lies 46 meV per atom above another structure of this formula, one from the Materials Project in space group P6_3/mmc."]}, "run_times": {"this_property": ["r²SCAN relaxation in a fixed cell, 5 runs (8 atoms, 504 k-points): from 8 s (1 step) to 12 s (4 steps) on 4 vCPUs (AMD EPYC), summing to 48 s.", "r²SCAN single point with band energies, 3 runs (8 atoms, 175 k-points, bands at 47 k-points): 5 s each on 4 vCPUs (AMD EPYC), summing to 15 s.", "Together these used 4.2 vCPU-minutes."]}}